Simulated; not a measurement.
{"formula": "CsAtBr4", "space_group": "C2/c", "property": "relaxed structure and formation energy", "method": {"name": "r²SCAN+rVV10", "program": "our DFT code", "known_error": "On compounds with a large volume per atom in our tests, it missed measured formation enthalpies by 0.06 eV per atom and volumes by 1.7% on average."}, "notes": ["A learned potential took the relaxation's first steps, and DFT finished it. No distortion of lower symmetry was looked for, except any that an order of spins or orbitals brings, so the crystal may be unstable against one.", "The values with spin–orbit coupling rest on a further run, with no atom moved. All the others leave it out. In our tests on six compounds, our DFT code and VASP differed by 0.01 eV per atom on average in the coupling's effect on the formation energy.", "The hull is built from a list of measured and predicted phases of these elements, in the same method. Most of those were relaxed by a learned potential and then loosely by DFT, which in a few left the potential's cell as it was.", "A label such as Br1 counts that element's sites, in the structure's order.", "The formation energy is relative to bcc Cs, solid At₂ (a calculated form, as the solid has never been made) and solid Br₂.", "Our list of phases has no other structure of this formula, so none was compared.", "Nearly all the compounds of At from which the hull is built are copies of like elements' compounds, so a missing competing phase is likelier than usual.", "Spin–orbit coupling, left out unless a result names it, is strong in At. In our r²SCAN tests it raised four astatides' formation energies by 0.2 eV per At atom, lowered KAtF₄'s by as much, and narrowed the astatides' gaps by up to 0.9 eV.", "Astatine has no stable isotope, so this crystal is radioactive.", "The gap of a halide in r²SCAN+rVV10 is typically 25 to 35% too narrow, by our tests.", "With spin–orbit coupling a gap in r²SCAN+rVV10 is usually too narrow, so it needn't be nearer the real one than the gap without."], "structure": {"cell": {"a": 13.254, "b": 6.176, "c": 11.276, "beta": 96.46}, "sites": [["Cs", "4e", 0, 0.2503, 0.25], ["At", "4c", 0.25, 0.25, 0], ["Br", "8f", 0.0461, 0.2462, 0.923], ["Br", "8f", 0.2238, 0.0917, 0.6515]], "relaxed_in": "r²SCAN+rVV10", "before_relaxation": {"source": "a guess, made by putting other elements into another crystal's structure, with its cell estimated from like compounds, by learned potentials and a fit to DFT's volumes", "space_group": "C2/c", "cell": {"a": 13.536, "b": 6.426, "c": 11.345, "beta": 101.2}, "sites": [["Cs", "4e", 0, 0.2352, 0.25], ["At", "4c", 0.25, 0.25, 0], ["Br", "8f", 0.0437, 0.257, 0.9247], ["Br", "8f", 0.2276, 0.0729, 0.6535]]}}, "values": {"formation_energy_eV_per_atom": -0.869, "energy_above_hull_meV_per_atom": 0, "band_gap_eV": 2.18, "gap_is_direct": true, "least_direct_gap_eV": 2.18, "density_g_per_cm3": 4.8, "volume_Å3_per_atom": 38.22, "magnetic_order": "none", "formation_energy_with_spin_orbit_eV_per_atom": -0.891, "band_gap_with_spin_orbit_eV": 1.95, "least_direct_gap_with_spin_orbit_eV": 1.95, "dimensions_of_bonding": 3, "is_polar": false, "nearest_neighbours_Å": {"At–Br": 2.74, "Cs–Br": 3.65}, "neighbours": {"Cs": "10 Br at 3.65 to 3.90 Å", "At": "4 Br (2 at 2.74 and 2 at 2.76 Å)", "Br1": "1 At at 2.74 Å and 3 Cs (1 at 3.65, 1 at 3.69 and 1 at 3.81 Å)", "Br2": "1 At at 2.76 Å and 2 Cs at 3.83 and 3.90 Å"}, "lowest_mixture_of_other_formulas": [{"formula": "AtBr3", "space_group": "P-1", "share_of_atoms": 0.333, "formation_energy_eV_per_atom": -0.162, "structure_is_by_analogy": true}, {"formula": "CsBr3", "space_group": "Pnma", "share_of_atoms": 0.333, "formation_energy_eV_per_atom": -1.102, "structure_is_from": "the Materials Project"}, {"formula": "CsAtBr2", "space_group": "R-3m", "share_of_atoms": 0.333, "formation_energy_eV_per_atom": -1.151, "structure_is_by_analogy": true}], "energy_above_that_mixture_meV_per_atom": -64}, "notes_on_the_results": {"notes": ["The relaxed crystal is itself among the listed phases, one built by analogy with a form of CsIBr₄.", "No moments survive from a start with parallel spins.", "The band gap is direct, at a point near k = (0.46, 0.37, 0.14). Here k is in the reciprocal axes of the conventional cell."]}, "run_times": {"relaxation_and_ground_state": ["The learned potential PET-MAD, first guess at the structure, which DFT may not use (12 atoms): 11 s on 4 vCPUs (AMD EPYC).", "Our DFT code, r²SCAN+rVV10 single point, 2 runs (12 atoms): 18 s (16 k-points) and 1.8 min (24 k-points, spin-polarised) on 4 vCPUs (Intel Xeon).", "Our DFT code, r²SCAN+rVV10 relaxation, 2 runs (12 atoms): 30 s (96 k-points, 2 steps) and 5.1 min (24 k-points, 25 steps) on 16 vCPUs (Intel Xeon).", "Our DFT code, r²SCAN+rVV10 single point with band energies, 3 runs (12 atoms, 24 k-points): from 22 s (bands at 34 k-points) to 26 s (bands at 45 k-points) on 16 vCPUs (Intel Xeon), summing to 73 s.", "Our DFT code, r²SCAN+rVV10+SOC single point with band energies, 2 runs (12 atoms, 16 k-points): 78 s (bands at 12 k-points) and 9.4 min (with a search for the band edges over many further k-points) on 16 vCPUs (Intel Xeon).", "Together these used 4.8 vCPU-hours."]}}